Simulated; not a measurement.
{"formula": "ZrTi2Sb3", "space_group": "Pmc2_1", "property": "Mössbauer parameters", "of": {"nucleus": "121Sb"}, "method": {"name": "r²SCAN", "program": "dft", "known_error": "In our tests its isomer shifts missed 16 measured ones by 0.5 mm/s on average, and its quadrupole couplings missed 83 measured ones of various elements, three of them Sb's, by 10% in the median."}, "notes": ["The parameters are for atoms at rest. Velocities are for the γ ray of 37.13 keV. The coupling is eQVzz, for the ground level's tabulated quadrupole moment Q of −543 mb (Stone, IAEA, INDC(NDS)-0833, 2021). A site's number counts its element's sites in the structure's order.", "The hyperfine field rests on the calculated magnetic order, leaves out its orbital and dipolar parts, and isn't given as a value. At Sb in Pd₂MnSb it was 15% too large (Phys. Rev. C 13, OSTI 7362589).", "The isomer shift is against InSb, from the density at the nucleus by a straight line that is fitted to the measured shifts of 16 sites. In our tests that line put InSb itself at +0.47 mm/s, and not at zero. How well it ranks similar crystals hasn't been tested.", "Spin–orbit coupling is left out, which can move the gradients at and beside Sb. In our tests it moved some heavy elements' by next to nothing, and Bi's in Bi₂Se₃ by over half.", "The gradients are those of the magnetic state, whose order, uneven filling of the orbitals or slight distortion can give a site a gradient or an asymmetry that the structure's symmetry forbids.", "Where the asymmetry is near 1, the signs and Vzz's axis say little.", "The remaining notes are on the crystal's structure and ground state.", "r²SCAN can give a metal moments that are too large, or that the real one lacks, and can choose the wrong order."], "caution": "The crystal's structure or ground state is in some doubt; see the notes after the results.", "values": {"sites": {"Sb1": {"isomer_shift_mm_per_s": 0.94, "quadrupole_coupling_mm_per_s": -5.83, "Vzz_1e21_V_per_m2": 13.3, "asymmetry": 0.91, "Vzz_axis": "at 80° to its shortest bond (to Ti)", "contact_hyperfine_field_T": null}, "Sb2": {"isomer_shift_mm_per_s": 1.22, "quadrupole_coupling_mm_per_s": -1.27, "Vzz_1e21_V_per_m2": 2.89, "asymmetry": 0.81, "Vzz_axis": "at 86° to its shortest bond (to Ti)", "contact_hyperfine_field_T": null}, "Sb3": {"isomer_shift_mm_per_s": 1.16, "quadrupole_coupling_mm_per_s": 3.57, "Vzz_1e21_V_per_m2": -8.14, "asymmetry": 0.84, "Vzz_axis": "at 20° to its shortest bond (to Ti)", "contact_hyperfine_field_T": null}}, "mean_isomer_shift_mm_per_s": 1.11}, "structure": {"cell": {"a": 3.887, "b": 10.575, "c": 6.627}, "sites": [["Zr", "2a", 0, 0.1102, 0], ["Ti", "2a", 0, 0.2229, 0.4816], ["Ti", "2b", 0.5, 0.4635, 0.5004], ["Sb", "2a", 0, 0.3882, 0.7957], ["Sb", "2b", 0.5, 0.0733, 0.6679], ["Sb", "2b", 0.5, 0.2868, 0.1919]], "relaxed_in": "r²SCAN", "starting_structure": "a calculated one from the Alexandria database"}, "ground_state": {"method": "r²SCAN", "program": "dft", "energy_above_hull_meV_per_atom": 63, "magnetic_order": "ferromagnetic", "kind_of_order_is_decided_in_this_method": false}, "notes_on_the_results": {"notes": ["At Sb1 the calculation gives a contact hyperfine field of −21.6 T, counted as positive along the crystal's net spin moment.", "At Sb2 the calculation gives a contact hyperfine field of −10.1 T, counted as positive along the crystal's net spin moment.", "At Sb3 the calculation gives a contact hyperfine field of −19.3 T, counted as positive along the crystal's net spin moment.", "By Löwdin's projections, Sb1's valence shell holds 1.63 s and 3.80 p electrons, of which the p orbital along the axis of Vzz holds 1.20 electrons, and the two across it 1.30 each on average; Sb2's valence shell holds 1.57 s and 3.78 p electrons, of which the p orbital along the axis of Vzz holds 1.23 electrons, and the two across it 1.27 each on average; Sb3's valence shell holds 1.59 s and 3.78 p electrons, of which the p orbital along the axis of Vzz holds 1.31 electrons, and the two across it 1.23 each on average. These counts move charge from anions to cations, so they compare only between sites with like neighbours, and to about 0.03 electron. In our tests an imbalance of under 0.2 electron followed the gradient poorly. In a few test crystals an s electron was worth about −19 mm/s of shift, and a p electron +1.", "The remaining notes are on the crystal's structure and ground state.", "The magnetic order is undecided, since the lowest states are too close to rank with confidence."]}, "run_times": {"this_property": ["r²SCAN single point with electric field gradients, 2 runs (12 atoms, spin-polarised): 1.8 min (672 k-points) and 1.9 min (336 k-points) on 16 vCPUs.", "r²SCAN single point (12 atoms, 336 k-points, spin-polarised): 76 s on 16 vCPUs (AMD EPYC).", "Together these used 78 vCPU-minutes."]}}